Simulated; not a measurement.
{"formula": "Cs2LiAsO4", "space_group": "Cmc2_1", "property": "orbital make-up of the electronic states", "method": {"name": "r²SCAN, with Löwdin's projections of the states", "program": "our DFT code", "known_error": "In our tests on 61 crystals, our DFT code and VASP agreed within 0.05 eV on a centre and 1 point on a share nine times in ten, but another choice of orbitals often changes a share by 10 to 60% of itself, and typically moves a centre by 0.1 eV, or by 0.3 for an early metal's d and 0.7 for a metal's p."}, "notes": ["Our DFT code projects the states on free atoms' orbitals, made orthogonal by Löwdin's method, and our own script averages over energy, so counts and shares are approximate.", "A shell's centre is the mean energy of the middle 80% of its filled states, over all its element's atoms, and its marks are the means around their 10% and 90% points. Its count includes its share of the bonds, so a formally empty shell has one too.", "What a shell has below the lowest energy that is counted, as in the 2s bands of N, O and F, is left out, so its count can be short.", "Energies are from the valence-band top, and states are counted down to −12 eV, or −17 for Cs 5p and As 4s. A shell may have gaps between its marks, so its centre is a mean and needn't be a level. Weight in a distant band can pull a mark far out, and the centre too.", "The shares of the highest filled and the lowest empty state are means over any states that are degenerate with them. Those within 0.3 eV can differ, since a flatter band nearby can outweigh that state.", "The empty d shell of Cs isn't projected on, so the other atoms' shares take in part of that weight.", "These states are calculated without spin–orbit coupling, which would split Cs 5p.", "The remaining notes are on the crystal's structure and ground state.", "The gap in r²SCAN is typically 20 to 30% too narrow, by our tests."], "caution": "Some of these results are doubtful; see the notes after them.", "values": {"filled_shells": {"Cs 5p": {"electrons_per_atom": 5.9, "centre_eV": -6.49, "lower_mark_eV": -7.0, "upper_mark_eV": -5.7}, "As 4s": {"electrons_per_atom": 0.5, "centre_eV": -7.42, "lower_mark_eV": -7.6, "upper_mark_eV": -6.5}, "As 4p": {"electrons_per_atom": 1.2, "centre_eV": -3.71, "lower_mark_eV": -4.6, "upper_mark_eV": -3.0}, "O 2p": {"electrons_per_atom": 5.1, "centre_eV": -1.46, "lower_mark_eV": -4.6, "upper_mark_eV": -0.2}}, "shares_within_0.3_eV_of_the_valence_band_top_percent": {"O 2p": 97, "the rest": 3}, "shares_within_0.3_eV_of_the_conduction_band_bottom_percent": {"O 2p": 12, "As 4s": 7, "As 4p": 1, "the rest": 80}, "shares_of_the_highest_filled_state_percent": {"O 2p": 98, "the rest": 2}, "shares_of_the_lowest_empty_state_percent": {"O 2p": 10, "As 4s": 6, "As 4p": 1, "the rest": 83}}, "structure": {"cell": {"a": 5.979, "b": 12.261, "c": 8.201}, "sites": [["Cs", "4a", 0, 0.0664, 0], ["Cs", "4a", 0, 0.3953, 0.1466], ["Li", "4a", 0, 0.2067, 0.4165], ["As", "4a", 0, 0.3017, 0.7023], ["O", "4a", 0, 0.1658, 0.6586], ["O", "4a", 0, 0.3619, 0.5152], ["O", "8b", 0.2321, 0.3383, 0.8073]], "relaxed_in": "r²SCAN", "starting_structure": "a measured one from the Crystallography Open Database"}, "ground_state": {"method": "r²SCAN", "program": "our DFT code", "energy_above_hull_meV_per_atom": 0, "magnetic_order": "none"}, "notes_on_the_results": {"notes": ["The highest energy at which Cs 5p holds most of the states is −5.93 eV, and the next band begins 1.85 eV above that.", "The rest of the states lies in shells that aren't named, such as most elements' outer s, or in no orbital, as between the atoms. At the conduction-band bottom it is so large that the named shells are a poor description. Most metals' empty p shells aren't projected on, so their neighbours' counts and shares take in part of that weight."]}, "run_times": {"this_property": ["Our DFT code, r²SCAN single point with density of states (16 atoms, 75 k-points, 847-point k-mesh for the density of states): 37 s on 16 vCPUs (AMD EPYC)."]}}